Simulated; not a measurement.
{"formula": "Rb2SiP4O13", "space_group": "P-1", "property": "effective masses", "method": {"name": "r²SCAN without spin–orbit coupling or phonons, as the bare bands' conductivity masses, averaged over each edge's carriers at 300 K", "program": "The DFT code and BoltzTraP2 26.3.1", "known_error": "We have no test on bands as narrow as its holes', whose masses depend strongly on the functional, and whose real carriers often hop as small polarons, while in our tests the electrons' masses of 12 semiconductors were 8% off HSE06's."}, "notes": ["A carrier's mass is the harmonic mean over directions.", "The distance to the next band is the least at one k-point, among the states within 0.1 eV of the edge.", "A density-of-states mass gives the effective density of states at 300 K, and can lie under the conductivity mass where a band isn't parabolic.", "Values are capped at 50 mₑ. A heavier mass is only rough, and the interpolation's noise can make it far too light.", "Coordinates of k are in the reciprocal axes of the conventional cell.", "The remaining notes are on the crystal's structure and ground state.", "The gap in r²SCAN is typically 20 to 30% too narrow, by our tests."], "structure": {"cell": {"a": 4.865, "b": 7.73, "c": 15.182, "alpha": 84.41, "beta": 83.92, "gamma": 81.97}, "sites": [["Rb", "2i", 0.172, 0.2464, 0.4884], ["Rb", "2i", 0.226, 0.1883, 0.9704], ["Si", "2i", 0.0469, 0.4343, 0.2412], ["P", "2i", 0.1745, 0.9108, 0.6924], ["P", "2i", 0.1826, 0.8131, 0.2118], ["P", "2i", 0.3945, 0.7188, 0.8501], ["P", "2i", 0.4851, 0.5839, 0.3368], ["O", "2i", 0.0141, 0.1016, 0.7081], ["O", "2i", 0.0408, 0.2166, 0.2899], ["O", "2i", 0.0536, 0.653, 0.1933], ["O", "2i", 0.2036, 0.4871, 0.6715], ["O", "2i", 0.2196, 0.5812, 0.8266], ["O", "2i", 0.2303, 0.937, 0.134], ["O", "2i", 0.2965, 0.3582, 0.1555], ["O", "2i", 0.3029, 0.7934, 0.936], ["O", "2i", 0.3138, 0.448, 0.3096], ["O", "2i", 0.3214, 0.922, 0.6027], ["O", "2i", 0.3721, 0.8739, 0.77], ["O", "2i", 0.3846, 0.6497, 0.424], ["O", "2i", 0.4584, 0.7433, 0.2578]], "relaxed_in": "r²SCAN", "starting_structure": "a measured one from the Crystallography Open Database"}, "values": {"electron_mass_mₑ": 0.53, "electron_masses_by_direction_mₑ": {"at 16° from the normal to the ac plane": 0.5, "at 19° from c": 0.53, "at 4° from a": 0.55}, "electron_density_of_states_mass_mₑ": 0.52, "effective_density_of_conduction_states_at_300_K_per_cm3": 9.4e+18, "conduction_bottom_at": "Γ", "distance_to_the_next_conduction_band_eV": 0.56, "hole_mass_mₑ": 17, "hole_masses_by_direction_mₑ": {"along a": 6.3, "at 29° from [011]": "over 50", "at 9° from [01−1]": "over 50"}, "hole_density_of_states_mass_mₑ": 13, "effective_density_of_valence_states_at_300_K_per_cm3": 1.1e+21, "valence_top_at": "zone-boundary point k = (0, 0.5, 0)", "distance_to_the_next_valence_band_eV": 0.0}, "ground_state": {"method": "r²SCAN", "program": "dft", "energy_above_hull_meV_per_atom": 0, "magnetic_order": "none"}, "notes_on_the_results": {"notes": ["Holes, whose edge lies at the zone-boundary point k = (0, 0.5, 0): 6.27 mₑ along a, 80 at 29° from [011] and 270 at 9° from [01−1], with a harmonic mean of 17.1. Their density-of-states mass, with all bands and valleys, is 12.6 mₑ. At the edge's own wavevector, the next band lies 0.02 eV lower. Among the states within 0.1 eV of the edge, that vertical distance falls to zero."]}, "run_times": {"this_property": ["r²SCAN single point with band energies, 5 runs (40 atoms, 20 k-points): from 26 s (bands at 58 k-points) to 67 s (bands at 320 k-points) on 16 vCPUs (AMD EPYC), summing to 4.4 min.", "BoltzTraP2, band interpolation and Boltzmann transport (40 atoms, 9 bands, 428 irreducible k-points): 7 s on 4 vCPUs (AMD EPYC).", "Together these used 70 vCPU-minutes."]}}